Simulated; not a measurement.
{"formula": "TlYMnSe3", "space_group": "Cmcm", "property": "refractive index and optical absorption", "method": {"name": "r²SCAN+rVV10 by independent particles, moved to HSE06's gap, without excitons, local fields, phonons or spin–orbit coupling", "program": "dft", "known_error": "We have no test on magnets, and in our tests on 54 other crystals with direct gaps over 1.2 eV, it missed the refractive index measured below the gap by 3% on average."}, "notes": ["In a magnet one shift for all transitions is crude, and those within an ion's own shell, which colour many such crystals, are missing. If p, d or f levels of Tl form a band edge, spin–orbit coupling mixes them, which can brighten a weak or forbidden transition, though not one that parity forbids, and can shrink the spread between polarisations.", "Spin–orbit coupling, which is left out, narrows the band gap by an estimated 0.06 eV, and may move the onsets by as much.", "The onsets share the error of HSE06's gap. In our tests on 44 magnetic insulators of 3d metals, HSE06 missed the measured gap, mostly an edge of absorption, by 0.7 eV on average, and was usually too wide.", "The remaining notes are on the crystal's structure and ground state.", "Without a U, the gap in r²SCAN+rVV10 of a compound with moments on an open d shell can be several times too narrow.", "r²SCAN+rVV10 can choose the wrong magnetic order, or give one to a crystal that really has none."], "caution": "Some of these results are doubtful; see the notes after them.", "values": {"refractive_index_at_long_wavelengths": 2.64, "electronic_permittivity": 6.95, "refractive_index_at_589_nm": 2.89, "refractive_index_at_589_nm_by_polarisation": {"along a": 2.93, "along b": 2.79, "along c": 2.94}, "birefringence_at_long_wavelengths": 0.099, "birefringence_at_589_nm": 0.152, "abbe_number": null, "onset_of_direct_absorption_at_1_per_μm_eV": 2.68, "onset_above_band_gap_eV": 0.26, "onset_of_direct_absorption_at_10_per_μm_eV": 3.13, "direct_absorption_at_589_nm_per_μm": 0, "efficiency_of_an_ideal_solar_cell_0.5_μm_thick_by_direct_absorption_percent": 8.5}, "structure": {"cell": {"a": 4.124, "b": 14.249, "c": 10.983}, "sites": [["Tl", "4c", 0, 0.2539, 0.25], ["Y", "4a", 0, 0, 0], ["Mn", "4c", 0, 0.5433, 0.25], ["Se", "4c", 0, 0.9379, 0.25], ["Se", "8f", 0, 0.3672, 0.5567]], "relaxed_in": "r²SCAN+rVV10", "starting_structure": "a calculated one from the Alexandria database"}, "ground_state": {"method": "r²SCAN+rVV10", "program": "dft", "energy_above_hull_meV_per_atom": 34, "magnetic_order": "antiferromagnetic"}, "notes_on_the_results": {"notes": ["Every transition is moved up by 0.69 eV, which makes the least direct gap 2.58 eV, as in HSE06. The band gap in HSE06 is 2.43 eV, and without phonons nothing is absorbed between the two.", "The transition across r²SCAN+rVV10's least direct gap is weak: its Kane energy 2|p|²/m is 0.01 eV, as a mean over polarisations (0.00 along a, 0.00 along b and 0.04 along c). The first transition at that point whose mean Kane energy is 1 eV or more lies 1.05 eV higher.", "Some polarisation reaches 1 per μm at 2.64 eV, and at 2.74 eV all of them do, a spread of 0.10 eV. By axis, it is first reached at 2.74 eV along a, 2.72 eV along b and 2.64 eV along c.", "Up to 10 eV, the mean ε₂, smoothed by 0.1 eV, has peaks of 7.0 at 3.5 eV and 11 at 4.9 eV.", "The mean index rises by 0.2894 from 656 to 486 nm, for an Abbe number of 6.5, which doesn't count, since the crystal absorbs at or near those wavelengths.", "Sunlight (AM1.5G) offers 7.2 mA/cm² above the band gap of 2.43 eV, of which a film 500 nm thick on a mirror, with no reflection at its front, absorbs 4.4 by direct transitions. With only the radiative loss of a perfect absorber with that gap, a film's efficiency would be 8.5%.", "The order of its spins splits polarisations that the given structure makes alike, so the spread of the onsets is unsure, and the birefringence may owe something to that order."]}, "run_times": {"this_property": ["HSE06 single point with band energies (24 atoms, 12 k-points, bands at 12 k-points, spin-polarised): 71 s on 32 vCPUs (AMD EPYC).", "r²SCAN+rVV10 single point with independent-particle optics (24 atoms, 72 k-points, 36-point k-mesh for the optics, 330 bands, k·p interpolation between the k-points, spin-polarised): 4.2 min on 16 vCPUs (Intel Xeon).", "r²SCAN+rVV10 single point with independent-particle optics (24 atoms, 72 k-points, 1 k-point for the optics, 83 empty bands, spin-polarised): 2.1 min on 16 vCPUs (Intel Xeon).", "Together these used 2.3 vCPU-hours."]}}